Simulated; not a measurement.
{"formula": "BaAgIn2Ge", "space_group": "Imm2", "property": "optical response and colour of a metal", "method": {"name": "r²SCAN", "program": "dft", "known_error": "In our tests on 21 metals, its reflectance near 633 nm missed the measured one by 4 percentage points in the median, but by 19 to 28 in copper, TiN and AuAl₂, and in an earlier test by 38 in VN."}, "notes": ["The spectrum is that of independent particles, without local fields or spin–orbit coupling. The free electrons' damping isn't calculated, but taken as 0.1 eV. The transitions between bands are smeared by 0.1 eV, and their lifetimes, which would smooth peaks and dips, are left out.", "A reflectance is a flat surface's at normal incidence, and the colour is that of its mirror reflection in daylight. They and ε are means over polarisations. The film is free-standing and has that mean ε, and the sunlight is AM1.5G. The sphere is far smaller than the wavelength, and a value for a range is a mean over photon energy.", "r²SCAN puts the filled d bands of Ag too high, so any transitions from them begin too low, in a true metal by some tenths of an eV.", "The lowest plasmon is taken as the first energy at which ε₁ rises through zero with an ε₂ under 2, or under 5 if that zero is sharp. The strongest peak of energy loss can lie far higher. Over 8 eV ε₁ often grazes zero, so the plasmon can be many eV wide, and another zero could have counted. Its energy hasn't been tested against measurement."], "structure": {"cell": {"a": 4.582, "b": 4.824, "c": 11.91}, "sites": [["Ba", "2a", 0, 0, 0], ["Ag", "2b", 0, 0.5, 0.2656], ["In", "2a", 0, 0, 0.6227], ["In", "2b", 0, 0.5, 0.7583], ["Ge", "2a", 0, 0, 0.3924]], "relaxed_in": "r²SCAN", "starting_structure": "a calculated one from the Alexandria database"}, "values": {"unscreened_plasma_energy_of_free_electrons_eV": 3.79, "least_unscreened_plasma_energy_over_polarisations_eV": 2.79, "polarisation_of_plasmon_and_onset": "along a", "lowest_plasmon_eV": 11.15, "interband_onset_eV": null, "reflectance_percent": {"450 nm": 53, "550 nm": 55, "633 nm": 55, "650 nm": 54}, "permittivity_at_633_nm": {"ε1": 4.7, "ε2": 23}, "interband_ε2": {"0.5 eV": 35, "0.75 eV": 24, "1 eV": 30, "1.25 eV": 20, "1.5 eV": 19, "2 eV": 23, "3 eV": 15, "5 eV": 5.7}, "colour_CIELAB": {"L*": 79, "a*": -1, "b*": 1, "C*": 2}, "sunlight_absorbed_by_an_opaque_piece_percent": 45, "daylight_through_a_10_nm_film_percent": 21, "width_of_hyperbolic_range_eV": 0.07, "absorption_of_a_small_sphere_in_water_um2_per_um3": {"400 to 700 nm": 14, "700 to 1350 nm": 6.2}, "mean_interband_ε2_from_800_to_2500_nm": 25}, "ground_state": {"method": "r²SCAN", "program": "dft", "energy_above_hull_meV_per_atom": 38, "magnetic_order": "none"}, "notes_on_the_results": {"notes": ["The free electrons' plasma energy is 3.79 eV (4.6 along a, 3.8 along b and 2.8 along c). The plasmon is given for light polarised along a, where the crystal conducts best. That polarisation's ε₁ first rises through zero at 1.21 eV, but with an ε₂ of 13 that is too damped to count as a plasmon. The lowest zero that is sharp, or has little loss, is the plasmon at 11.15 eV.", "Up to 8 eV, the mean ε₂ of the transitions between bands has local peaks of 36 at 0.5 eV and 23 at 2.0 eV. For light polarised along a, the ε₂ of the transitions between bands is already over 1 at 0.3 eV, the lowest energy that is looked at, so no onset is given. A clear window, in which it stays under 1 just above the plasmon, is looked for only where the plasmon lies under 5 eV.", "At 633 nm, by axis, ε is 12 + 26i along a, 7.8 + 20i along b and −5.8 + 23i along c. Depending on the polarisation, it reflects 53% along a, 49% along b and 61% along c, a contrast of 12 points.", "Between 0.5 and 5 eV, a small sphere of it in water absorbs with its most prominent peak at 1.20 eV, where its cross-section for each volume is 7.8 μm² per μm³ and ε is −0.14 + 10i for the polarisation that absorbs most. By 5 eV that cross-section has risen further, to 94. The sphere's plasmon needs ε₁ near −3.5 and a small ε₂.", "From 0.73 eV to 0.80 eV the crystal is hyperbolic: ε₁ is negative for one polarisation and positive for another, and in both larger in size than ε₂. The loss matters least at 0.76 eV, where ε is −22 + 20i along a, −17 + 28i along b and 35 + 34i along c. Its lower end is set by the positive ε₁, and just beyond it ε is 32 + 32i along c. Its upper end is set by the negative ε₁, and just beyond it ε is −18 + 18i along a.", "The remaining notes are on the crystal's structure and ground state.", "The crystal lies 38 meV per atom above another structure of this formula, one built by analogy with a form of BaAgIn₂Sn, in space group I4mm."]}, "run_times": {"this_property": ["r²SCAN single point with independent-particle optics (5 atoms, 480 k-points, 240-point k-mesh for the optics, 77 bands, k·p interpolation between the k-points): 92 s on 4 vCPUs (Intel Xeon)."]}}